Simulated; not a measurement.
{"material": "monolayer InSe on Pd(110)", "family": "contacts to monolayer semiconductors", "design": {"channel": "InSe", "contact": "Pd", "face": "(110)"}, "system": "monolayer InSe on Pd(110)", "channel": "InSe", "contact": "Pd", "contact_structure": "fcc", "contact_face": "(110)", "method": "One unstrained sheet on a slab of the contact, relaxed in r²SCAN+rVV10 by our DFT code, with 0.1 eV of Gaussian smearing, from a structure that the learned potential PET-MAD had chosen and relaxed. The Fermi level and the electrostatic potential are from r²SCAN+rVV10 single points in our DFT code. The work of separation is from r²SCAN+rVV10 single points on the whole and its two parts, in our DFT code. The free sheet's HSE06 band edges, from our DFT code, with corrections for spin–orbit coupling and the k-mesh from r²SCAN+rVV10 in VASP 6.6.1 (our patched build), are placed by the electrostatic potential at the sheet's innermost atoms. The values are the cells' weighted mean. The sheet can shift the work function even of this contact's underside, so that is taken from a single point on each bare slab, with the contact's atoms left in place, in r²SCAN+rVV10 in our DFT code. The change in the vacuum level is counted from that bare underside too, so it includes any change that the sheet makes by moving the contact's top atoms.", "check_against_measurements": {"summary": "Against published spectra of 18 monolayers on clean conductors (such as those of Bruix et al.), hole barriers were 0.20 eV off (root mean square, and 0.64 at worst), and the change from one channel to another 0.13 eV off, while three monolayer transistors' electron barriers (Xing et al. and Liu et al.) were 0.16 to 0.63 eV under the calculated ones. The change from one contact to another is much less sure: in those spectra it was 0.23 eV off, no better than predicting no change (0.20), and in devices, mostly of thicker flakes that were calculated as one sheet, it was 0.34 eV off against 0.42, a gain that rests on one laboratory's series, with only 5 of 14 large calculated changes measured at half their size or more. One more measured contact gave no result, as its relaxation didn't settle. A later comparison, with one spectrum each of MoSSe, WSSe, PtTe₂, phosphorene, arsenene and PbI₂ (such as that of Sakano et al.), was worse: their hole barriers were 0.38 eV off (0.73 for phosphorene), and a change of channel 0.41 eV, against 0.73 for predicting none. Beyond those, only the dichalcogenides of Mo and W, PtSe₂, InSe and GaSe were compared. The other properties, the metallic compounds and most of the other contacts weren't.", "properties": {"electron barrier": {"bar": "missed, with an error of 0.23 eV in a change of contact in spectra, against 0.20 for predicting no change, though it met the bar in devices and, over all the spectra, for a change of channel", "least_change_taken_as_resolved": "0.45 eV"}, "hole barrier": {"bar": "missed, with an error of 0.23 eV in a change of contact in spectra, against 0.20 for predicting no change, though it met the bar in devices and, over all the spectra, for a change of channel", "least_change_taken_as_resolved": "0.45 eV"}}, "failed": {"a barrier's change between two contacts, against spectra": "an error in a change of 0.23 eV, against a bar of 0.40 and 0.20 for predicting no change, though it beat that against devices"}}, "limits": "This is an ideal, clean and static contact to an undoped sheet, unlike a metal that is evaporated straight onto one. The free sheet's edges are moved rigidly, which leaves out the contact's screening of the gap and the mixing of their states. Barriers read from transistors can be far lower. Only pure Fe, Co and Ni have spin, and no charge density wave is looked for, though a contact's free top layer can relax into one. A thin slab's work function and the change in its vacuum level swing with its thickness, and the sheet can settle differently on each slab. Here the two slabs' changes are 0.25 eV apart (5.2% of the work function).", "caution": "Some of these results are doubtful; see the notes after them.", "definitions": "The electron barrier is the sheet's conduction edge less the Fermi level, and the hole barrier the Fermi level less its valence edge. The spacing is between the two facing planes of atoms. The work of separation parts the two without letting either relax.", "free_sheet": {"structure": "GaSe type", "lattice_A": [4.007, 4.007], "ionisation_energy_eV": 6.473, "electron_affinity_eV": 4.061}, "values": {"electron_barrier_eV": 0.667, "hole_barrier_eV": 1.745, "work_function_of_slab_underside_eV": 4.838, "vacuum_level_change_on_adding_sheet_eV": -0.056, "rigid_work_of_separation_J_per_m2": 1.368, "spacing_between_outer_planes_A": 1.95}, "cells": [{"contact_thickness": "6 planes", "contact_strains": [0.0303, 0.0095], "area_A2": 55.62, "weight": 0.5, "values": {"electron_barrier_eV": 0.682, "hole_barrier_eV": 1.73, "work_function_of_slab_underside_eV": 4.728, "vacuum_level_change_on_adding_sheet_eV": 0.07, "rigid_work_of_separation_J_per_m2": 1.39, "spacing_between_outer_planes_A": 1.964}, "largest_force_eV_per_A": 0.009, "structure_from_learned_potential": {"cell_A": [[4.007, 0.0, 0.0], [0.0, 13.881, 0.0], [0.0, 0.0, 28.102]], "symbols": ["In", "In", "Se", "Se", "In", "In", "Se", "Se", "In", "In", "Se", "Se", "In", "In", "Se", "Se", "Pd", "Pd", "Pd", "Pd", "Pd", "Pd", "Pd", "Pd", "Pd", "Pd", "Pd", "Pd", "Pd", "Pd", "Pd", "Pd", "Pd", "Pd", "Pd", "Pd", "Pd", "Pd", "Pd", "Pd", "Pd", "Pd", "Pd", "Pd", "Pd", "Pd"], "positions_A": [[3.996, 12.966, 19.619], [4.01, 12.821, 16.755], [3.996, 15.288, 20.919], [4.013, 15.316, 15.708], [5.999, 16.522, 19.727], [6.017, 16.579, 16.932], [5.999, 18.773, 21.102], [6.013, 18.782, 15.394], [3.996, 19.906, 19.785], [4.012, 19.732, 16.954], [3.994, 22.224, 21.093], [4.007, 22.183, 15.947], [5.997, 23.428, 19.862], [6.01, 23.468, 17.084], [6.0, 25.791, 21.016], [6.013, 25.503, 15.371], [0.001, 0.006, 13.67], [-0.0, 2.764, 13.625], [-0.001, 5.531, 13.774], [0.003, 8.328, 13.576], [-0.002, 11.122, 13.737], [2.003, 12.495, 12.334], [2.004, 1.382, 12.332], [2.003, 4.168, 12.33], [2.004, 6.913, 12.337], [2.004, 9.738, 12.332], [4.007, 11.105, 10.986], [4.007, 0.0, 10.986], [4.007, 2.776, 10.986], [4.007, 5.552, 10.986], [4.007, 8.329, 10.986], [2.004, 9.717, 9.631], [2.004, 12.493, 9.631], [2.004, 1.388, 9.631], [2.004, 4.164, 9.631], [2.004, 6.941, 9.631], [4.007, 8.329, 8.213], [4.007, 11.105, 8.213], [4.007, 0.0, 8.213], [4.007, 2.776, 8.213], [4.007, 5.552, 8.213], [2.004, 6.941, 7.0], [2.004, 9.717, 7.0], [2.004, 12.493, 7.0], [2.004, 1.388, 7.0], [2.004, 4.164, 7.0]]}, "structure_after_dft": {"cell_A": [[4.007, 0.0, 0.0], [0.0, 13.881, 0.0], [0.0, 0.0, 28.102]], "symbols": ["In", "In", "Se", "Se", "In", "In", "Se", "Se", "In", "In", "Se", "Se", "In", "In", "Se", "Se", "Pd", "Pd", "Pd", "Pd", "Pd", "Pd", "Pd", "Pd", "Pd", "Pd", "Pd", "Pd", "Pd", "Pd", "Pd", "Pd", "Pd", "Pd", "Pd", "Pd", "Pd", "Pd", "Pd", "Pd", "Pd", "Pd", "Pd", "Pd", "Pd", "Pd"], "positions_A": [[4.004, 12.999, 19.638], [4.006, 12.854, 16.78], [4.004, 15.296, 20.973], [4.004, 15.345, 15.703], [6.008, 16.505, 19.765], [6.008, 16.574, 16.974], [6.008, 18.789, 21.081], [6.009, 18.765, 15.407], [4.004, 19.924, 19.776], [4.005, 19.743, 16.956], [4.004, 22.242, 21.073], [4.005, 22.193, 15.936], [6.008, 23.445, 19.854], [6.008, 23.484, 17.081], [6.008, 25.797, 21.012], [6.01, 25.524, 15.38], [-0.0, -0.014, 13.671], [-0.0, 2.741, 13.584], [-0.0, 5.516, 13.723], [-0.001, 8.309, 13.547], [-0.002, 11.092, 13.686], [2.003, 12.485, 12.35], [2.003, 1.361, 12.332], [2.003, 4.154, 12.339], [2.003, 6.908, 12.34], [2.003, 9.724, 12.332], [4.007, 11.105, 10.96], [4.007, 0.0, 10.96], [4.007, 2.776, 10.96], [4.007, 5.552, 10.96], [4.007, 8.329, 10.96], [2.004, 9.717, 9.639], [2.004, 12.493, 9.639], [2.004, 1.388, 9.639], [2.004, 4.164, 9.639], [2.004, 6.941, 9.639], [4.007, 8.329, 8.212], [4.007, 11.105, 8.212], [4.007, 0.0, 8.212], [4.007, 2.776, 8.212], [4.007, 5.552, 8.212], [2.004, 6.941, 7.02], [2.004, 9.717, 7.02], [2.004, 12.493, 7.02], [2.004, 1.388, 7.02], [2.004, 4.164, 7.02]]}}, {"contact_thickness": "7 planes", "contact_strains": [0.0303, 0.0095], "area_A2": 55.62, "weight": 0.5, "values": {"electron_barrier_eV": 0.652, "hole_barrier_eV": 1.76, "work_function_of_slab_underside_eV": 4.948, "vacuum_level_change_on_adding_sheet_eV": -0.182, "rigid_work_of_separation_J_per_m2": 1.345, "spacing_between_outer_planes_A": 1.936}, "largest_force_eV_per_A": 0.012, "structure_from_learned_potential": {"cell_A": [[4.007, 0.0, 0.0], [0.0, 13.881, 0.0], [0.0, 0.0, 29.466]], "symbols": ["In", "In", "Se", "Se", "In", "In", "Se", "Se", "In", "In", "Se", "Se", "In", "In", "Se", "Se", "Pd", "Pd", "Pd", "Pd", "Pd", "Pd", "Pd", "Pd", "Pd", "Pd", "Pd", "Pd", "Pd", "Pd", "Pd", "Pd", "Pd", "Pd", "Pd", "Pd", "Pd", "Pd", "Pd", "Pd", "Pd", "Pd", "Pd", "Pd", "Pd", "Pd", "Pd", "Pd", "Pd", "Pd", "Pd"], "positions_A": [[-0.007, 1.814, 21.007], [0.002, 1.697, 18.144], [0.002, 4.148, 22.282], [0.022, 4.178, 17.068], [2.005, 5.372, 21.079], [2.026, 5.451, 18.282], [1.999, 7.625, 22.452], [2.012, 7.66, 16.751], [-0.005, 8.764, 21.141], [0.01, 8.619, 18.308], [-0.007, 11.074, 22.466], [-0.008, 11.076, 17.317], [1.996, 12.284, 21.242], [1.994, 12.356, 18.461], [1.997, 14.643, 22.409], [2.005, 14.392, 16.748], [-0.003, 0.012, 15.102], [0.003, 2.777, 15.018], [-0.0, 5.549, 14.995], [0.001, 8.314, 15.131], [-0.002, 11.105, 14.941], [2.002, 12.514, 13.704], [2.004, 1.388, 13.704], [2.004, 4.162, 13.706], [2.004, 6.944, 13.702], [2.003, 9.69, 13.705], [4.007, 11.105, 12.338], [4.007, 0.0, 12.338], [4.007, 2.776, 12.338], [4.007, 5.552, 12.338], [4.007, 8.329, 12.338], [2.004, 9.717, 10.986], [2.004, 12.493, 10.986], [2.004, 1.388, 10.986], [2.004, 4.164, 10.986], [2.004, 6.941, 10.986], [4.007, 8.329, 9.639], [4.007, 11.105, 9.639], [4.007, 0.0, 9.639], [4.007, 2.776, 9.639], [4.007, 5.552, 9.639], [2.004, 6.941, 8.226], [2.004, 9.717, 8.226], [2.004, 12.493, 8.226], [2.004, 1.388, 8.226], [2.004, 4.164, 8.226], [4.007, 5.552, 7.0], [4.007, 8.329, 7.0], [4.007, 11.105, 7.0], [4.007, 13.881, 7.0], [4.007, 2.776, 7.0]]}, "structure_after_dft": {"cell_A": [[4.007, 0.0, 0.0], [0.0, 13.881, 0.0], [0.0, 0.0, 29.466]], "symbols": ["In", "In", "Se", "Se", "In", "In", "Se", "Se", "In", "In", "Se", "Se", "In", "In", "Se", "Se", "Pd", "Pd", "Pd", "Pd", "Pd", "Pd", "Pd", "Pd", "Pd", "Pd", "Pd", "Pd", "Pd", "Pd", "Pd", "Pd", "Pd", "Pd", "Pd", "Pd", "Pd", "Pd", "Pd", "Pd", "Pd", "Pd", "Pd", "Pd", "Pd", "Pd", "Pd", "Pd", "Pd", "Pd", "Pd"], "positions_A": [[0.001, 1.867, 20.977], [0.001, 1.724, 18.116], [0.002, 4.162, 22.314], [0.002, 4.221, 17.048], [2.005, 5.37, 21.107], [2.006, 5.454, 18.315], [2.005, 7.657, 22.416], [2.005, 7.63, 16.724], [0.002, 8.788, 21.107], [0.002, 8.61, 18.283], [0.002, 11.103, 22.415], [0.002, 11.074, 17.299], [2.005, 12.312, 21.205], [2.005, 12.369, 18.436], [2.005, 14.669, 22.353], [2.005, 14.397, 16.718], [-0.001, -0.014, 15.054], [-0.0, 2.759, 15.034], [0.0, 5.529, 14.952], [-0.0, 8.307, 15.101], [-0.0, 11.089, 14.913], [2.003, 12.495, 13.699], [2.003, 1.382, 13.713], [2.004, 4.143, 13.701], [2.003, 6.934, 13.707], [2.003, 9.691, 13.706], [4.007, 11.105, 12.331], [4.007, 0.0, 12.331], [4.007, 2.776, 12.331], [4.007, 5.552, 12.331], [4.007, 8.329, 12.331], [2.004, 9.717, 10.99], [2.004, 12.493, 10.99], [2.004, 1.388, 10.99], [2.004, 4.164, 10.99], [2.004, 6.941, 10.99], [4.007, 8.329, 9.657], [4.007, 11.105, 9.657], [4.007, 0.0, 9.657], [4.007, 2.776, 9.657], [4.007, 5.552, 9.657], [2.004, 6.941, 8.233], [2.004, 9.717, 8.233], [2.004, 12.493, 8.233], [2.004, 1.388, 8.233], [2.004, 4.164, 8.233], [4.007, 5.552, 7.05], [4.007, 8.329, 7.05], [4.007, 11.105, 7.05], [4.007, 13.881, 7.05], [4.007, 2.776, 7.05]]}}], "notes_on_the_results": {"notes": ["in the first cell, the atoms of the sheet's lowest plane lie from 1.74 to 2.29 Å over the contact's top plane, and the barriers are means over places that differ by up to 0.04 eV", "in the second cell, the atoms of the sheet's lowest plane lie from 1.71 to 2.29 Å over the contact's top plane, and the barriers are means over places that differ by up to 0.05 eV", "the sheet is chemically bound, by over 1 J/m², so mixed states may lie in its gap, and the barriers only say where the free sheet's edges would lie"]}, "run_times": ["starting structure from the learned potential PET-MAD, 2 runs (46 to 51 atoms): 45 to 51 s each on 16 vCPUs (AMD EPYC).", "r²SCAN+rVV10 relaxation in our DFT code, 2 runs (46 to 51 atoms): 359 to 429 s each on 16 vCPUs (AMD EPYC).", "r²SCAN+rVV10 single point in our DFT code, 2 runs (46 to 51 atoms): 157 to 234 s each on 16 vCPUs (AMD EPYC).", "r²SCAN+rVV10 single points on the whole and its two parts in our DFT code, 2 runs (46 to 51 atoms): 189 to 259 s each on 16 vCPUs (AMD EPYC).", "single point in r²SCAN+rVV10, in our DFT code, 2 runs (30 to 35 atoms): 48 to 72 s each on 8 vCPUs (AMD EPYC)."]}